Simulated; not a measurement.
{"formula": "C4H6CoO6", "space_group": "P2_1/c", "property": "effective masses", "method": {"name": "r²SCAN+U+rVV10 without spin–orbit coupling or phonons, as the bare bands' conductivity masses, averaged over each edge's carriers at 300 K", "program": "The DFT code and BoltzTraP2 26.3.1"}, "notes": ["The layers lie in the bc plane.", "A carrier's mass is the harmonic mean over directions.", "The distance to the next band is the least at one k-point, among the states within 0.1 eV of the edge.", "The moments are held in their order, which a real crystal may have lost at 300 K. Another order, even of nearly the same energy, can halve or double a heavy mass.", "Values are capped at 50 mₑ. A heavier mass is only rough, and the interpolation's noise can make it far too light.", "These masses can depend strongly on the U, and with the same U two codes differed by a quarter in one of our tests. Real carriers in such a crystal may hop as small polarons, which are left out.", "Coordinates of k are in the reciprocal axes of the conventional cell.", "The remaining notes are on the crystal's structure and ground state.", "In our tests on oxides, the gap in r²SCAN with a U missed measured ones by 0.5 eV on average, and was about as often too wide as too narrow.", "r²SCAN+U+rVV10 can choose the wrong magnetic order, or give one to a crystal that really has none."], "caution": "Some of these results are doubtful; see the notes after them.", "values": {"electron_mass_mₑ": "over 50", "electron_masses_by_direction_mₑ": {"at 21° from [10−1]": 48, "at 13° from [101]": "over 50", "along b": "over 50"}, "electron_mass_within_layers_mₑ": "over 50", "electron_density_of_states_mass_mₑ": 18, "effective_density_of_conduction_states_at_300_K_per_cm3": 2e+21, "conduction_bottom_at": "zone-boundary point k = (0.5, 0.5, 0)", "distance_to_the_next_conduction_band_of_its_spin_eV": 0.98, "hole_mass_mₑ": 11, "hole_masses_by_direction_mₑ": {"at 7° from c": 6.3, "along b": 9.8, "at 7° from the normal to the bc plane": 39}, "hole_mass_within_layers_mₑ": 7.8, "hole_density_of_states_mass_mₑ": 15, "effective_density_of_valence_states_at_300_K_per_cm3": 1.4e+21, "valence_top_at": "zone-boundary point k = (0.5, 0, 0)", "distance_to_the_next_valence_band_of_its_spin_eV": 0.06}, "structure": {"cell": {"a": 5.045, "b": 6.822, "c": 9.13, "beta": 109.6}, "sites": [["Co", "2a", 0, 0, 0], ["H", "4e", 0.2199, -0.0061, 0.4122], ["H", "4e", 0.3447, 0.1882, 0.3231], ["H", "4e", 0.473, 0.2032, 0.0675], ["C", "4e", 0.0966, 0.6957, 0.2144], ["C", "4e", 0.203, 0.1512, 0.3871], ["O", "4e", 0.1959, 0.6125, 0.3453], ["O", "4e", 0.2386, 0.6855, 0.6655], ["O", "4e", 0.2709, 0.2401, 0.0282]], "relaxed_in": "r²SCAN+U+rVV10 (U = 2.3 eV on Co)", "starting_structure": "a measured one from the Crystallography Open Database"}, "ground_state": {"method": "r²SCAN+U+rVV10", "program": "dft", "energy_above_hull_meV_per_atom": 152, "magnetic_order": "antiferromagnetic"}, "notes_on_the_results": {"notes": ["Electrons, whose edge lies at the zone-boundary point k = (0.5, 0.5, 0): 48.4 mₑ at 21° from [10−1], 88 at 13° from [101] and 140 along b, with a harmonic mean of 77. Within the layers the mass runs from 62 mₑ along c to 140 along b, with a harmonic mean of 87. Their density-of-states mass, with all bands and valleys, is 18.5 mₑ. At the edge's own wavevector, the next band of its spin lies 1.02 eV higher. Among the states within 0.1 eV of the edge, that vertical distance falls to about 0.98 eV.", "HSE06 puts the valence top at zone-boundary point k = (0.5, 0.5, −0.5), so the holes' masses may differ from these.", "The remaining notes are on the crystal's structure and ground state.", "The crystal's relaxation moved far from the starting structure.", "Its volume ends 13% smaller and its cell's b ends 13% shorter than in the measured structure from which it began. The calculation leaves out thermal and zero-point expansion."], "on_the_method": {"known_error": "We have no test on magnets or on bands as narrow as its electrons' and holes', whose masses depend strongly on the functional and the U, and whose real carriers often hop as small polarons."}}, "run_times": {"this_property": ["r²SCAN+U+rVV10 single point with band energies, 4 runs (34 atoms, 140 k-points, spin-polarised): from 42 s (bands at 85 k-points) to 69 s (bands at 320 k-points) on 16 vCPUs (AMD EPYC), summing to 3.9 min.", "BoltzTraP2, band interpolation and Boltzmann transport (34 atoms, 10 bands, 348 irreducible k-points): 5 s on 4 vCPUs (Intel Xeon).", "Together these used 63 vCPU-minutes."]}}